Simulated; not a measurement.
{"formula": "CuH4P2O6", "space_group": "P2_1/c", "property": "a calculation that gave no result", "of": {"calculation": "magnetocrystalline anisotropy", "settings": {"functional": "r2SCAN", "self-consistent": false}}, "method": {"name": "magnetocrystalline anisotropy, for the crystal as relaxed in r²SCAN", "program": "dft"}, "notes": ["The remaining notes are on the crystal's structure and ground state.", "r²SCAN binds monovalent Cu in oxides too weakly against divalent Cu and the metal, by about 0.1 eV for each Cu atom in our test against measurement. So it makes Cu₂O unstable against CuO and Cu, though the real one is stable.", "r²SCAN can choose the wrong magnetic order, or give one to a crystal that really has none."], "caution": "The crystal's structure or ground state is in some doubt; see the notes after the results.", "structure": {"cell": {"a": 7.506, "b": 9.961, "c": 7.426, "beta": 99.48}, "sites": [["Cu", "4e", 0.1932, 0.0823, 0.0701], ["H", "4e", 0.0115, 0.6212, 0.9195], ["H", "4e", 0.255, 0.6482, 0.3426], ["H", "4e", 0.3748, 0.0861, 0.4662], ["H", "4e", 0.4743, 0.6806, 0.633], ["P", "4e", 0.0362, 0.7034, 0.7734], ["P", "4e", 0.453, 0.0683, 0.7712], ["O", "4e", 0.027, 0.6161, 0.6031], ["O", "4e", 0.1011, 0.1843, 0.2537], ["O", "4e", 0.236, 0.7464, 0.3228], ["O", "4e", 0.3142, 0.0074, 0.877], ["O", "4e", 0.356, 0.1253, 0.585], ["O", "4e", 0.4007, 0.0316, 0.26]], "relaxed_in": "r²SCAN", "starting_structure": "a measured one from the Crystallography Open Database"}, "ground_state": {"method": "r²SCAN", "program": "dft", "energy_above_hull_meV_per_atom": 98, "magnetic_order": "antiferromagnetic"}, "notes_on_the_results": {"notes": ["The anisotropy is not settled, since second variation couldn't be solved, and self-consistent runs alone aren't made for an order of so low a symmetry. The finest k-mesh has 12 points, with a smearing of 0.05 eV.", "The remaining notes are on the crystal's structure and ground state.", "Without a U, the gap in r²SCAN of a compound with moments on an open d shell can be several times too narrow."]}, "run_times": {"this_calculation": ["r²SCAN single point with force-theorem magnetic anisotropy, stopped by an error (104 atoms, 12 k-points, spin-polarised): 5.3 min on 16 vCPUs (AMD EPYC).", "r²SCAN single point (104 atoms, 12 k-points, spin-polarised): 89 s on 16 vCPUs (AMD EPYC).", "pymatgen, Ewald sums of magnetic dipoles: 1 s on 4 vCPUs (AMD EPYC).", "Together these used 1.8 vCPU-hours."]}}